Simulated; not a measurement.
{"formula": "TaNi5Zn4", "space_group": "P4/mmm", "property": "orbital make-up of the electronic states", "method": {"name": "r²SCAN, with Löwdin's projections of the states", "program": "our DFT code", "known_error": "In our tests on 61 crystals, our DFT code and VASP agreed within 0.05 eV on a centre and 1 point on a share nine times in ten, but another choice of orbitals often changes a share by 10 to 60% of itself, and typically moves a centre by 0.1 eV, or by 0.3 for an early metal's d and 0.7 for a metal's p."}, "notes": ["Our DFT code projects the states on free atoms' orbitals, made orthogonal by Löwdin's method, and our own script averages over energy, so counts and shares are approximate.", "A shell's centre is the mean energy of the middle 80% of its filled states, over all its element's atoms, and its marks are the means around their 10% and 90% points. Its count includes its share of the bonds, so a formally empty shell has one too.", "In our tests against measurement (in arXiv:1505.05245 and arXiv:2007.11150), r²SCAN put the d states of Zn and Cd 1.6 to 3.2 eV too high.", "Energies are from the Fermi level, and states are counted down to −12 eV, or −17 for Ta 5d and Zn 3d. A shell may have gaps between its marks, so its centre is a mean and needn't be a level. Weight in a distant band can pull a mark far out, and the centre too.", "Densities of states are of both spins, and are converged to about 5%, except beside narrow peaks and in dips. Those at the Fermi level are averaged over about 0.1 eV, so beside a steep edge they take in its tail.", "The rest of the states lies in shells that aren't named, such as most elements' outer s, or in no orbital, as between the atoms. Most metals' empty p shells aren't projected on, so their neighbours' counts and shares take in part of that weight.", "These states are calculated without spin–orbit coupling, which would split Ta 5d."], "structure": {"cell": {"a": 2.734, "c": 16.147}, "sites": [["Ta", "1a", 0, 0, 0], ["Ni", "1d", 0.5, 0.5, 0.5], ["Ni", "2h", 0.5, 0.5, 0.114], ["Ni", "2h", 0.5, 0.5, 0.3072], ["Zn", "2g", 0, 0, 0.2113], ["Zn", "2g", 0, 0, 0.4039]], "relaxed_in": "r²SCAN", "starting_structure": "a calculated one from the Alexandria database"}, "values": {"filled_shells": {"Ta 5d": {"electrons_per_atom": 4.2, "centre_eV": -2.74, "lower_mark_eV": -4.9, "upper_mark_eV": -0.5}, "Ni 3d": {"electrons_per_atom": 9.0, "centre_eV": -1.95, "lower_mark_eV": -3.5, "upper_mark_eV": -1.0}, "Zn 3d": {"electrons_per_atom": 10.0, "centre_eV": -7.45, "lower_mark_eV": -7.9, "upper_mark_eV": -6.8}}, "states_at_the_fermi_level_per_eV_per_atom": 0.42, "mean_states_per_eV_per_atom_in_ranges_from_the_fermi_level": {"−1.5 to 0 eV": 1.2, "−0.3 to 0 eV": 0.45, "0 to 0.3 eV": 0.48, "0 to 1.5 eV": 0.43}, "shares_at_the_fermi_level_percent": {"Ni 3d": 51, "Ta 5d": 20, "Zn 3d": 1, "the rest": 28}, "states_at_the_fermi_level_per_eV_per_atom_of_its_element": {"Ta 5d": 0.85, "Ni 3d": 0.44, "Zn 3d": 0.009}}, "ground_state": {"method": "r²SCAN", "program": "our DFT code", "energy_above_hull_meV_per_atom": 34, "magnetic_order": "none"}, "notes_on_the_results": {"notes": ["Within 1.5 eV of the Fermi level the density of states, per eV and atom and averaged over about 0.1 eV, is highest (2.83) at −1.25 eV. It stays above half of that from −2.58 to −1.02 eV, which reaches beyond those 1.5 eV. Within 1.5 eV of the Fermi level it is lowest (0.31) at the upper end of that range."]}, "run_times": {"this_property": ["Our DFT code, r²SCAN single point with density of states (10 atoms, 507 k-points, 2,304-point k-mesh for the density of states): 20 s on 16 vCPUs (AMD EPYC)."]}}